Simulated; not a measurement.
{"formula": "BaTa2Se6", "space_group": "P-31m", "property": "orbital make-up of the electronic states", "method": {"name": "r²SCAN+rVV10, with Löwdin's projections of the states", "program": "our DFT code", "known_error": "In our tests on 61 crystals, our DFT code and VASP agreed within 0.05 eV on a centre and 1 point on a share nine times in ten, but another choice of orbitals often changes a share by 10 to 60% of itself, and typically moves a centre by 0.1 eV, or by 0.3 for an early metal's d and 0.7 for a metal's p."}, "notes": ["Our DFT code projects the states on free atoms' orbitals, made orthogonal by Löwdin's method, and our own script averages over energy, so counts and shares are approximate.", "A shell's centre is the mean energy of the middle 80% of its filled states, over all its element's atoms, and its marks are the means around their 10% and 90% points. Its count includes its share of the bonds, so a formally empty shell has one too.", "Energies are from the valence-band top, and states are counted down to −17 eV. A shell may have gaps between its marks, so its centre is a mean and needn't be a level. Weight in a distant band can pull a mark far out, and the centre too.", "The shares of the highest filled and the lowest empty state are means over any states that are degenerate with them. Those within 0.3 eV can differ, since a flatter band nearby can outweigh that state.", "The rest of the states lies in shells that aren't named, such as most elements' outer s, or in no orbital, as between the atoms. Most metals' empty p shells aren't projected on, so their neighbours' counts and shares take in part of that weight.", "The empty d shell of Ba is projected on for the shares, and not for the counts.", "The d shell of Ba is wide enough to take in part of the neighbours' states, so its weight in the filled states can be too high.", "These states are calculated without spin–orbit coupling, which would split Ba 5p, Se 4p and Ta 5d.", "The remaining notes are on the crystal's structure and ground state.", "The gap in r²SCAN+rVV10 is typically 20 to 30% too narrow, by our tests."], "values": {"filled_shells": {"Ba 5p": {"electrons_per_atom": 6.0, "centre_eV": -12.89, "lower_mark_eV": -13.3, "upper_mark_eV": -12.0}, "Ta 5d": {"electrons_per_atom": 3.5, "centre_eV": null, "lower_mark_eV": null, "upper_mark_eV": -1.1}, "Se 4p": {"electrons_per_atom": 4.6, "centre_eV": -2.2, "lower_mark_eV": -4.0, "upper_mark_eV": -0.5}}, "shares_within_0.3_eV_of_the_valence_band_top_percent": {"Se 4p": 88, "Ta 5d": 8, "Ba 5d": 1, "the rest": 2}, "shares_within_0.3_eV_of_the_conduction_band_bottom_percent": {"Ta 5d": 81, "Se 4p": 11, "Ba 5d": 2, "the rest": 5}, "shares_of_the_highest_filled_state_percent": {"Se 4p": 93, "Ta 5d": 5, "Ba 5d": 1, "the rest": 1}, "shares_of_the_lowest_empty_state_percent": {"Ta 5d": 75, "Se 4p": 14, "Ba 5d": 3, "the rest": 9}}, "structure": {"cell": {"a": 6.725, "c": 6.77}, "sites": [["Ba", "1a", 0, 0, 0], ["Ta", "2d", "1/3", "2/3", 0.5], ["Se", "6k", 0.4034, 0, 0.272]], "relaxed_in": "r²SCAN+rVV10", "starting_structure": "a calculated one from the Alexandria database"}, "ground_state": {"method": "r²SCAN+rVV10", "program": "our DFT code", "energy_above_hull_meV_per_atom": 93, "magnetic_order": "none"}, "notes_on_the_results": {"notes": ["Part of Ta 5d lies far down, among the s bands, which pull its lower mark down to −8.9 eV, and can pull its centre too, which comes out at −3.18 eV, so neither is given as a value.", "The highest energy at which Ba 5p holds most of the states is −13.05 eV, with no empty range between that and the next filled states."]}, "run_times": {"this_property": ["Our DFT code, r²SCAN+rVV10 single point with density of states, 2 runs (9 atoms, 100 k-points, 800-point k-mesh for the density of states): 14 to 19 s each on 16 vCPUs (AMD EPYC).", "Of these, the runs added for the analysis of the shells (methods run: r²SCAN+rVV10) used 3.7 vCPU-minutes.", "Of these, the runs added for the analysis of the band edges (methods run: r²SCAN+rVV10) used 5.1 vCPU-minutes.", "A calculation may also rest on runs that weren't added for it."]}}